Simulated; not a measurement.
{"formula": "ZnVO(PO4)", "space_group": "C2/c", "property": "infrared spectrum", "method": {"name": "r²SCAN+U (U = 1 eV on V), from the harmonic vibrations at Γ and the Born charges, with those charges from Berry phases, and with the electronic permittivity in HSE06", "program": "dft", "known_error": "In our tests of r²SCAN on 200 measured infrared and Raman lines of 41 crystals, half of the frequencies were within 1.6% and nine in ten within 7%, soft ones worst, but no intensity was compared with a measurement; none of those tests was on a magnet."}, "notes": ["In our tests HSE06's electronic permittivity was 5% below the measured one in MnO, and 7 to 25% below PBEsol+U's in four oxides.", "By symmetry, the optical modes are 9Ag + 12Bg, seen in Raman spectra alone; and 11Au + 13Bu, seen in infrared spectra alone.", "Only a few kinds of bond are examined in naming a mode's motion, so it may also stretch others.", "The lines are at their harmonic, transverse frequencies. Stability away from Γ wasn't calculated. Intensities are areas, averaged over directions and for a mole of the formula as it's written. A relative one has the largest as 100, and is null where symmetry forbids the line. Brackets give the direction of the field that is absorbed. Only the main shares of the kinetic energy are given.", "The remaining notes are on the crystal's structure and ground state.", "In our tests on oxides, the gap in r²SCAN with a U missed measured ones by 0.5 eV on average, and was about as often too wide as too narrow.", "r²SCAN+U can choose the wrong magnetic order, or give one to a crystal that really has none."], "caution": "Some of these results are doubtful; see the notes after them.", "structure": {"cell": {"a": 7.268, "b": 8.1, "c": 7.074, "beta": 118.06}, "sites": [["Zn", "4e", 0, 0.3139, 0.25], ["V", "4a", 0, 0, 0], ["P", "4e", 0, 0.6428, 0.25], ["O", "4e", 0, 0.0865, 0.25], ["O", "8f", 0.0209, 0.2521, 0.5819], ["O", "8f", 0.1831, 0.4841, 0.8541]], "relaxed_in": "r²SCAN+U (U = 1 eV on V)", "starting_structure": "a calculated one from the Materials Project"}, "values": {"infrared_active_lines": 24, "strongest_line_cm-1": 596, "its_intensity_km_per_mol": 1251, "total_intensity_km_per_mol": 7003, "highest_polar_longitudinal_frequency_cm-1": 1150, "lines": [{"frequency_cm-1": 9, "symmetry": "Bg", "relative_intensity": null, "raman_active": true, "kinetic_energy": "Zn 77%, O 20%"}, {"frequency_cm-1": 32, "symmetry": "Bu (⊥ b)", "relative_intensity": 11, "raman_active": false, "kinetic_energy": "Zn 68%, O 18%"}, {"frequency_cm-1": 57, "symmetry": "Bg", "relative_intensity": null, "raman_active": true, "kinetic_energy": "Zn 76%, O 20%"}, {"frequency_cm-1": 89, "symmetry": "Bu (⊥ b)", "relative_intensity": 4, "raman_active": false, "kinetic_energy": "Zn 64%, O 20%"}, {"frequency_cm-1": 135, "symmetry": "Bg", "relative_intensity": null, "raman_active": true, "kinetic_energy": "O 63%, Zn 23%"}, {"frequency_cm-1": 138, "symmetry": "Ag", "relative_intensity": null, "raman_active": true, "kinetic_energy": "O 89%", "motion": "turns PO₄ groups"}, {"frequency_cm-1": 144, "symmetry": "Au (∥ b)", "relative_intensity": 0, "raman_active": false, "kinetic_energy": "O 81%, V 17%", "motion": "turns PO₄ groups"}, {"frequency_cm-1": 167, "symmetry": "Bg", "relative_intensity": null, "raman_active": true, "kinetic_energy": "O 63%, Zn 21%, P 17%", "motion": "shifts PO₄ groups"}, {"frequency_cm-1": 183, "symmetry": "Bu (⊥ b)", "relative_intensity": 5, "raman_active": false, "kinetic_energy": "O 73%, V 21%"}, {"frequency_cm-1": 211, "symmetry": "Ag", "relative_intensity": null, "raman_active": true, "kinetic_energy": "Zn 52%, O 40%"}, {"frequency_cm-1": 214, "symmetry": "Bg", "relative_intensity": null, "raman_active": true, "kinetic_energy": "O 92%", "motion": "turns PO₄ groups"}, {"frequency_cm-1": 227, "symmetry": "Bu (⊥ b)", "relative_intensity": 7, "raman_active": false, "kinetic_energy": "O 85%"}, {"frequency_cm-1": 240, "symmetry": "Bu (⊥ b)", "relative_intensity": 22, "raman_active": false, "kinetic_energy": "V 56%, O 34%"}, {"frequency_cm-1": 249, "symmetry": "Au (∥ b)", "relative_intensity": 0, "raman_active": false, "kinetic_energy": "V 64%, O 22%"}, {"frequency_cm-1": 270, "symmetry": "Bu (⊥ b)", "relative_intensity": 31, "raman_active": false, "kinetic_energy": "V 54%, O 44%"}, {"frequency_cm-1": 302, "symmetry": "Au (∥ b)", "relative_intensity": 2, "raman_active": false, "kinetic_energy": "V 54%, Zn 24%, O 21%"}, {"frequency_cm-1": 305, "symmetry": "Bg", "relative_intensity": null, "raman_active": true, "kinetic_energy": "O 90%"}, {"frequency_cm-1": 320, "symmetry": "Bu (⊥ b)", "relative_intensity": 2, "raman_active": false, "kinetic_energy": "V 54%, O 42%"}, {"frequency_cm-1": 335, "symmetry": "Ag", "relative_intensity": null, "raman_active": true, "kinetic_energy": "O 67%, Zn 19%"}, {"frequency_cm-1": 347, "symmetry": "Au (∥ b)", "relative_intensity": 15, "raman_active": false, "kinetic_energy": "O 62%, V 22%"}, {"frequency_cm-1": 349, "symmetry": "Bg", "relative_intensity": null, "raman_active": true, "kinetic_energy": "O 79%, P 21%"}, {"frequency_cm-1": 358, "symmetry": "Ag", "relative_intensity": null, "raman_active": true, "kinetic_energy": "O 85%", "motion": "bends PO₄ groups"}, {"frequency_cm-1": 369, "symmetry": "Au (∥ b)", "relative_intensity": 7, "raman_active": false, "kinetic_energy": "O 58%, V 36%"}, {"frequency_cm-1": 387, "symmetry": "Bu (⊥ b)", "relative_intensity": 14, "raman_active": false, "kinetic_energy": "O 69%, V 19%", "motion": "stretches V–O and Zn–O"}, {"frequency_cm-1": 444, "symmetry": "Au (∥ b)", "relative_intensity": 0, "raman_active": false, "kinetic_energy": "V 59%, O 29%"}, {"frequency_cm-1": 478, "symmetry": "Ag", "relative_intensity": null, "raman_active": true, "kinetic_energy": "O 97%", "motion": "bends PO₄ groups"}, {"frequency_cm-1": 524, "symmetry": "Bu (⊥ b)", "relative_intensity": 3, "raman_active": false, "kinetic_energy": "O 72%, P 25%", "motion": "bends PO₄ groups"}, {"frequency_cm-1": 526, "symmetry": "Au (∥ b)", "relative_intensity": 0, "raman_active": false, "kinetic_energy": "O 76%", "motion": "bends PO₄ groups"}, {"frequency_cm-1": 547, "symmetry": "Bg", "relative_intensity": null, "raman_active": true, "kinetic_energy": "O 78%, P 22%", "motion": "bends PO₄ groups"}, {"frequency_cm-1": 567, "symmetry": "Bu (⊥ b)", "relative_intensity": 28, "raman_active": false, "kinetic_energy": "O 66%, P 26%", "motion": "bends PO₄ groups"}, {"frequency_cm-1": 574, "symmetry": "Bg", "relative_intensity": null, "raman_active": true, "kinetic_energy": "O 75%, P 24%", "motion": "bends PO₄ groups"}, {"frequency_cm-1": 596, "symmetry": "Bu (⊥ b)", "relative_intensity": 100, "raman_active": false, "kinetic_energy": "O 87%", "motion": "stretches V–O"}, {"frequency_cm-1": 633, "symmetry": "Ag", "relative_intensity": null, "raman_active": true, "kinetic_energy": "O 85%", "motion": "stretches Zn–O"}, {"frequency_cm-1": 658, "symmetry": "Au (∥ b)", "relative_intensity": 14, "raman_active": false, "kinetic_energy": "O 83%", "motion": "stretches Zn–O and V–O"}, {"frequency_cm-1": 664, "symmetry": "Au (∥ b)", "relative_intensity": 35, "raman_active": false, "kinetic_energy": "O 74%, P 19%", "motion": "bends PO₄ groups"}, {"frequency_cm-1": 666, "symmetry": "Ag", "relative_intensity": null, "raman_active": true, "kinetic_energy": "O 77%, P 21%", "motion": "bends PO₄ groups"}, {"frequency_cm-1": 701, "symmetry": "Bg", "relative_intensity": null, "raman_active": true, "kinetic_energy": "O 95%", "motion": "stretches V–O"}, {"frequency_cm-1": 919, "symmetry": "Bu (⊥ b)", "relative_intensity": 92, "raman_active": false, "kinetic_energy": "O 61%, P 39%", "motion": "stretches P–O antisymmetrically"}, {"frequency_cm-1": 945, "symmetry": "Bg", "relative_intensity": null, "raman_active": true, "kinetic_energy": "O 65%, P 35%", "motion": "stretches P–O antisymmetrically"}, {"frequency_cm-1": 968, "symmetry": "Au (∥ b)", "relative_intensity": 5, "raman_active": false, "kinetic_energy": "O 96%", "motion": "stretches P–O"}, {"frequency_cm-1": 978, "symmetry": "Ag", "relative_intensity": null, "raman_active": true, "kinetic_energy": "O 98%", "motion": "stretches P–O"}, {"frequency_cm-1": 1035, "symmetry": "Ag", "relative_intensity": null, "raman_active": true, "kinetic_energy": "O 63%, P 37%", "motion": "stretches P–O antisymmetrically"}, {"frequency_cm-1": 1043, "symmetry": "Au (∥ b)", "relative_intensity": 86, "raman_active": false, "kinetic_energy": "O 62%, P 38%", "motion": "stretches P–O antisymmetrically"}, {"frequency_cm-1": 1060, "symmetry": "Bu (⊥ b)", "relative_intensity": 77, "raman_active": false, "kinetic_energy": "O 58%, P 41%", "motion": "stretches P–O antisymmetrically"}, {"frequency_cm-1": 1089, "symmetry": "Bg", "relative_intensity": null, "raman_active": true, "kinetic_energy": "O 60%, P 40%", "motion": "stretches P–O antisymmetrically"}]}, "ground_state": {"method": "r²SCAN+U", "program": "dft", "energy_above_hull_meV_per_atom": 24, "magnetic_order": "antiferromagnetic"}, "notes_on_the_results": {"notes": ["The second strongest line, at 919 cm⁻¹, is 92% as strong as the strongest, so a small error could make them change places.", "The Born charges, as means over directions and each element's atoms, are 2.20 for Zn, 3.88 for V, 3.83 for P and −1.98 for O. A line's dipole needn't follow from the mean Born charges, since their principal values run from 1.74 to 2.58 for Zn, from 2.49 to 5.33 for V and from −4.17 to −1.06 for O.", "The polar mode at 32 cm⁻¹ is so soft that a small error in the forces would move it far.", "The lowest vibration at Γ, at 10 cm⁻¹, is too near zero to tell whether the crystal would distort."]}, "run_times": {"this_property": ["r²SCAN+U finite-difference Γ-point phonons with their ground state, 2 runs (32 atoms, spin-polarised): 15 min (60 k-points) and 72 min (240 k-points) on 16 vCPUs (Intel Xeon).", "r²SCAN+U single point with Berry-phase polarisation, 25 runs (32 atoms, 150 k-points, spin-polarised): 32 s to 5.9 min each on 16 vCPUs (Intel Xeon), summing to 65 min.", "HSE06 single point (32 atoms, 3×3×3 k-mesh, spin-polarised): 8.2 min on 16 vCPUs (Intel Xeon).", "HSE06 DFPT permittivity and Born charges with their ground state (32 atoms, 3×3×3 k-mesh, further k-points of its own for the field's response, spin-polarised): 14 min on 32 vCPUs (Intel Xeon).", "Together these used 50 vCPU-hours."]}}